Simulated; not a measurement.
{"material": "amorphous SiO₂/largely crystalline HfO₂ with an oxide layer of Pa, at 3.6×10¹⁴ cations/cm²", "family": "thinner and thicker dipole layers between amorphous silica and largely crystalline hafnia", "design": {"dopant": "Pa", "codopant": null, "share": 50, "cations": 4}, "added_cations_1e14_per_cm2": {"Pa": 3.63}, "method": "Learned potentials made this structure. NEP89 quenched the two films, and PET-MAD relaxed them, and then, with every mass set to 25 u, melted the middle of the stack at 5000 K, held it at 3200 K for 4.5 ps, cooled it to 1400 K in 9 ps and then to 100 K, and relaxed it. r²SCAN at 500 eV (PAW, Γ point, dipole correction) then relaxed it for up to 12 steps, towards 0.12 eV/Å. Atoms tagged 0 stayed where the potentials put them, and those tagged 2 moved as one body. The undoped stacks' and crystalline oxides' values were calculated beforehand in the DFT code, with the same PAW files. A threshold shift is the vacuum step of a blank, which is the same stack with a layer of HfO₂, less this stack's. The blank's layer has as many cations as this one. What HSE06 adds to the blank is taken from a blank with eight. No cell was tested for whether bonds still join the silica to the hafnia.", "check_against_measurements": "At this dose the method failed its check. With La, Al and Y, mean shifts from the blank were 0.165 V off, where predicting no shift gives 0.166, though the three came out in the measured order. From the stack with no layer, which wasn't the check's zero, they were 0.05 V off. The measured values were interpolated or scaled from other doses, and the other elements and quantities are unchecked at this one. No measured shift was compared for Pa.", "limits": "There is no silicon channel, gate metal or fixed charge, and the layer was put at the interface by hand. The potentials have no explicit long-range electrostatics. PET-MAD's energies favour large dipoles more than r²SCAN's do, so it probably exaggerates differences between layers. The slab's free faces can set its gap. The melt's height is fixed by an assumed volume for each oxide, which the added thickness mostly repeats.", "note": "This is one small glass. Its step scatters from glass to glass by 0.6 to 1.2 V, depending on the layer, so only the mean of many is a prediction. A state's shares are as the DFT code divides it among the atoms, and another division would give other shares.", "zero_of_the_shifts": "The blank only adds HfO₂ to HfO₂, which should shift nothing, yet its vacuum step lies 0.21 ± 0.05 V from that of the stack with no layer, for an unknown cause. So the zero of these shifts is unsure by about that much, and those from the blank were mostly more negative than the measured ones.", "threshold_shift_of_all_cells_V": {"mean": -0.233, "standard_error": 0.067, "cells": 126, "mean_from_the_stack_with_no_layer": -0.027}, "r2SCAN": {"vacuum_step_hafnia_less_silica_eV": -1.07, "slab_gap_eV": 2.387, "highest_filled_state_shares": {"O": 0.95, "Si": 0.0, "Hf": 0.05, "Pa": 0.0}, "lowest_empty_state_shares": {"O": 0.1, "Si": 0.0, "Hf": 0.01, "Pa": 0.88}, "threshold_shift_V": -0.849, "largest_force_left_eV_per_angstrom": 0.259, "dopants": {"Pa": {"effective_coordination_number": 5.64, "oxygen_bond_angstrom": 2.203, "share_of_its_oxygens_on_Si": 0.52, "share_of_its_oxygens_on_Hf": 0.7}}, "Si_O_Si_bridges": 39, "oxygens_on_one_Si": 18, "O_O_bonds": 0}, "structure_from_the_learned_potentials": {"cell_angstrom": [10.5, 10.5, 28.0], "elements": "O O O O O O O O Si O Si O O O Si O Si O O Si O Si O O Si Si Si O O O Si O O O Si O Si O O O Si O O O O O O O O Si Si Si Si O Si O O O O Si O O Si O Si O Si O O O Si Si Hf O O Hf Hf O O O O Hf O O O O O Hf O Hf O O O O Hf O O Hf O Hf O Hf O O O O O O Hf O O O O Hf Hf Hf O Hf O O Hf O O O Hf O Hf O O O Hf Hf O O Hf O Hf O O O Hf O Hf O Pa O Pa O O O O O O O Pa Pa O O", "tags": "00101010110110110010100000011110010101010110100010100010111100111010101121212222121221211112112121121212221122221211212211212212212211211112121111111111111111", "positions_angstrom": [[5.346, 7.885, 5.534], [6.791, 5.822, 5.935], [7.676, 9.993, 10.587], [0.037, 2.566, 6.75], [9.12, 6.139, 16.798], [3.437, 4.273, 8.169], [0.85, 4.935, 12.039], [1.665, 0.792, 5.782], [1.858, 8.936, 15.3], [6.87, 1.914, 10.021], [1.586, 2.216, 6.544], [7.384, 4.964, 10.051], [1.631, 9.011, 11.215], [2.336, 8.826, 7.281], [7.916, 0.736, 9.553], [1.823, 3.535, 10.024], [7.77, 0.373, 6.383], [4.191, 5.452, 5.911], [8.929, 0.967, 12.475], [1.474, 7.513, 7.757], [5.37, 4.859, 11.747], [8.383, 5.905, 6.204], [7.542, 0.557, 7.979], [5.347, 9.317, 7.731], [9.937, 8.491, 5.994], [5.214, 8.133, 8.845], [2.143, 9.734, 5.92], [10.113, 2.899, 11.254], [1.234, 7.506, 15.788], [3.803, 8.428, 9.566], [1.805, 10.008, 12.487], [5.153, 6.782, 7.93], [8.458, 3.424, 8.07], [3.413, 10.089, 12.844], [2.932, 2.97, 8.984], [5.19, 10.479, 10.503], [5.375, 6.476, 6.333], [6.306, 2.308, 17.277], [8.534, 5.994, 7.83], [6.206, 5.105, 14.424], [9.028, 3.075, 6.572], [7.683, 3.792, 12.447], [10.006, 4.906, 9.651], [8.937, 9.77, 6.084], [3.303, 7.21, 11.771], [9.098, 7.178, 5.458], [3.725, 9.862, 5.479], [1.899, 6.135, 6.977], [5.871, 8.897, 12.495], [8.52, 4.809, 8.94], [6.264, 9.337, 11.001], [2.922, 4.879, 6.738], [5.168, 9.394, 6.102], [10.449, 7.977, 7.449], [7.821, 9.983, 15.393], [0.84, 8.941, 5.215], [6.281, 8.03, 10.016], [9.514, 0.935, 9.848], [0.99, 0.794, 11.92], [10.055, 1.304, 11.357], [6.382, 10.398, 5.669], [2.355, 1.893, 7.931], [2.597, 7.916, 10.495], [4.16, 2.342, 9.836], [6.992, 5.028, 11.625], [8.192, 1.866, 5.875], [5.379, 1.594, 10.611], [2.261, 3.598, 5.947], [1.65, 7.197, 9.358], [8.988, 4.465, 5.72], [0.462, 4.107, 10.67], [0.259, 4.664, 13.524], [3.814, 2.394, 22.359], [3.909, 6.596, 17.223], [2.525, 4.147, 22.729], [5.486, 7.648, 17.042], [1.148, 4.146, 21.26], [0.026, 9.396, 20.963], [7.806, 5.889, 20.769], [7.8, 9.391, 20.768], [8.985, 0.819, 18.491], [3.811, 9.394, 22.36], [6.655, 7.687, 18.853], [5.279, 5.895, 20.962], [4.965, 7.644, 22.781], [6.674, 4.198, 19.159], [2.552, 9.394, 20.777], [5.952, 3.991, 16.17], [1.414, 4.716, 14.665], [0.182, 7.362, 17.638], [3.4, 8.607, 15.001], [7.77, 7.643, 22.721], [9.154, 7.44, 19.03], [9.076, 3.962, 18.358], [1.148, 7.647, 21.261], [4.349, 0.698, 15.795], [2.52, 0.644, 22.731], [2.638, 9.681, 18.703], [3.703, 0.874, 18.738], [3.816, 5.894, 22.357], [6.629, 0.517, 19.15], [6.4, 4.146, 21.254], [0.522, 2.391, 16.683], [10.211, 7.647, 22.785], [4.967, 4.145, 22.782], [2.522, 7.647, 22.733], [1.722, 9.886, 16.641], [1.17, 5.419, 17.321], [9.059, 9.394, 22.352], [2.556, 5.898, 20.776], [0.029, 2.397, 20.963], [5.275, 9.397, 20.964], [4.433, 9.145, 17.826], [9.061, 2.396, 22.353], [5.172, 0.564, 17.579], [4.736, 0.87, 13.928], [4.962, 0.646, 22.784], [0.053, 0.55, 17.26], [7.769, 0.647, 22.717], [10.209, 0.645, 22.781], [4.316, 7.916, 13.369], [3.995, 4.167, 15.866], [7.772, 4.148, 22.73], [8.96, 0.652, 15.605], [6.392, 0.646, 21.252], [7.803, 2.403, 20.769], [8.139, 9.318, 18.67], [0.032, 5.897, 20.968], [10.214, 4.144, 22.783], [1.073, 0.422, 19.01], [1.146, 0.646, 21.259], [9.061, 5.893, 22.355], [8.078, 3.614, 15.708], [7.019, 9.591, 16.839], [6.395, 7.646, 21.251], [5.816, 2.671, 14.524], [2.724, 5.769, 15.918], [6.6, 5.822, 16.972], [1.469, 7.92, 19.01], [2.554, 2.392, 20.778], [7.89, 5.822, 18.608], [5.276, 2.397, 20.964], [7.712, 2.417, 18.73], [9.651, 5.738, 14.042], [4.27, 4.053, 13.344], [3.681, 6.079, 14.082], [7.698, 6.626, 14.478], [6.76, 0.242, 14.4], [5.381, 1.963, 12.185], [10.081, 3.229, 13.938], [3.288, 2.365, 13.685], [1.161, 9.53, 13.94], [5.834, 7.699, 15.0], [9.704, 9.14, 17.306], [8.079, 2.28, 13.88], [10.127, 4.188, 16.396], [8.421, 8.609, 14.771], [7.411, 6.416, 12.351]]}, "structure_after_r2SCAN": {"cell_angstrom": [10.5, 10.5, 28.0], "elements": "O O O O O O O O Si O Si O O O Si O Si O O Si O Si O O Si Si Si O O O Si O O O Si O Si O O O Si O O O O O O O O Si Si Si Si O Si O O O O Si O O Si O Si O Si O O O Si Si Hf O O Hf Hf O O O O Hf O O O O O Hf O Hf O O O O Hf O O Hf O Hf O Hf O O O O O O Hf O O O O Hf Hf Hf O Hf O O Hf O O O Hf O Hf O O O Hf Hf O O Hf O Hf O O O Hf O Hf O Pa O Pa O O O O O O O Pa Pa O O", "tags": "00101010110110110010100000011110010101010110100010100010111100111010101121212222121221211112112121121212221122221211212211212212212211211112121111111111111111", "positions_angstrom": [[5.346, 7.885, 5.534], [6.791, 5.822, 5.935], [7.662, 10.029, 10.616], [0.037, 2.566, 6.75], [8.52, 6.692, 16.534], [3.437, 4.273, 8.169], [0.718, 5.154, 12.018], [1.665, 0.792, 5.782], [1.556, 9.412, 15.32], [6.796, 1.925, 9.925], [1.586, 2.216, 6.544], [7.237, 4.998, 9.869], [1.67, 9.024, 11.233], [2.336, 8.826, 7.281], [7.867, 0.758, 9.542], [1.809, 3.614, 10.014], [7.77, 0.373, 6.383], [4.191, 5.452, 5.911], [8.747, 1.248, 12.496], [1.474, 7.513, 7.757], [5.092, 4.991, 11.495], [8.383, 5.905, 6.204], [7.542, 0.557, 7.979], [5.347, 9.317, 7.731], [9.937, 8.491, 5.994], [5.214, 8.133, 8.845], [2.143, 9.734, 5.92], [10.078, 3.052, 11.293], [0.879, 8.013, 15.811], [3.813, 8.421, 9.584], [1.662, 10.154, 12.387], [5.153, 6.782, 7.93], [8.458, 3.424, 8.07], [3.253, 10.396, 12.804], [2.932, 2.97, 8.984], [5.157, 10.441, 10.512], [5.375, 6.476, 6.333], [5.706, 2.907, 17.068], [8.534, 5.994, 7.83], [5.583, 5.852, 14.039], [9.028, 3.075, 6.572], [7.416, 4.012, 12.238], [9.972, 4.979, 9.661], [8.937, 9.77, 6.084], [3.338, 7.198, 11.801], [9.098, 7.178, 5.458], [3.725, 9.862, 5.479], [1.899, 6.135, 6.977], [5.874, 8.812, 12.494], [8.52, 4.809, 8.94], [6.257, 9.331, 11.006], [2.922, 4.879, 6.738], [5.168, 9.394, 6.102], [10.449, 7.977, 7.449], [7.236, 10.464, 15.308], [0.84, 8.941, 5.215], [6.306, 8.054, 9.988], [9.427, 1.073, 9.863], [0.841, 0.882, 11.784], [9.891, 1.475, 11.375], [6.382, 10.398, 5.669], [2.355, 1.893, 7.931], [2.616, 7.898, 10.508], [4.108, 2.288, 9.852], [6.697, 5.184, 11.373], [8.192, 1.866, 5.875], [5.358, 1.563, 10.59], [2.261, 3.598, 5.947], [1.657, 7.198, 9.37], [8.988, 4.465, 5.72], [0.46, 4.211, 10.67], [-0.145, 5.053, 13.421], [3.121, 2.972, 22.204], [3.338, 7.056, 17.256], [1.832, 4.725, 22.574], [4.821, 8.208, 16.902], [0.455, 4.724, 21.104], [-0.667, 9.974, 20.808], [7.113, 6.467, 20.614], [7.107, 9.969, 20.613], [8.335, 1.366, 18.333], [3.117, 9.972, 22.205], [5.997, 8.233, 18.68], [4.586, 6.473, 20.806], [4.272, 8.222, 22.625], [6.01, 4.753, 19.02], [1.859, 9.972, 20.622], [5.48, 4.537, 15.897], [0.905, 5.161, 14.657], [-0.455, 7.89, 17.499], [3.151, 9.199, 15.203], [7.077, 8.22, 22.566], [8.494, 7.96, 18.849], [8.354, 4.528, 18.112], [0.454, 8.225, 21.106], [3.749, 1.431, 15.615], [1.826, 1.222, 22.576], [2.018, 10.256, 18.59], [3.026, 1.489, 18.534], [3.123, 6.472, 22.202], [5.95, 1.128, 18.984], [5.706, 4.723, 21.099], [-0.174, 2.961, 16.608], [9.518, 8.224, 22.629], [4.273, 4.722, 22.627], [1.829, 8.225, 22.577], [1.17, 10.467, 16.51], [0.493, 5.927, 17.262], [8.366, 9.972, 22.197], [1.863, 6.476, 20.621], [-0.665, 2.974, 20.808], [4.582, 9.974, 20.809], [3.83, 9.736, 17.753], [8.368, 2.973, 22.198], [4.509, 1.164, 17.419], [4.228, 1.652, 13.766], [4.269, 1.223, 22.629], [-0.554, 1.093, 17.145], [7.076, 1.225, 22.562], [9.516, 1.223, 22.626], [4.03, 8.466, 13.491], [3.514, 4.739, 15.542], [7.079, 4.725, 22.575], [8.355, 1.165, 15.478], [5.699, 1.224, 21.097], [7.11, 2.981, 20.614], [7.516, 9.855, 18.535], [-0.662, 6.475, 20.813], [9.52, 4.721, 22.628], [0.43, 0.982, 18.878], [0.452, 1.224, 21.104], [8.367, 6.471, 22.2], [7.491, 4.211, 15.354], [6.425, 10.107, 16.725], [5.702, 8.224, 21.096], [5.321, 3.36, 14.194], [2.137, 6.212, 15.989], [5.962, 6.341, 16.78], [0.809, 8.501, 18.861], [1.861, 2.97, 20.622], [7.194, 6.359, 18.434], [4.583, 2.974, 20.808], [7.052, 2.968, 18.59], [9.267, 6.232, 13.776], [3.723, 4.979, 13.136], [3.015, 6.834, 14.203], [7.283, 7.204, 14.046], [6.175, 0.719, 14.325], [5.521, 1.911, 12.14], [9.573, 3.685, 13.861], [2.978, 3.1, 13.044], [0.986, 9.747, 13.823], [5.445, 8.238, 14.923], [9.109, 9.688, 17.178], [7.584, 2.59, 13.678], [9.481, 4.746, 16.209], [7.918, 9.132, 14.646], [7.231, 6.566, 12.045]]}, "run_times": ["melt and quench of 2 cells with the learned potential PET-MAD, 64 runs (158 atoms): 2,570 to 5,644 s each on 4 vCPUs (AMD EPYC, Intel Xeon).", "r²SCAN relaxation, 128 runs (158 atoms): 248 to 4,506 s each on 16 vCPUs (AMD EPYC, Intel Xeon).", "HSE06 single point, 4 runs (158 atoms): 393 to 903 s each on 16 vCPUs (AMD EPYC, Intel Xeon)."]}